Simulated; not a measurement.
{"formula": "La2Ni2Ru", "space_group": "C2/c", "property": "relaxed structure and formation energy", "method": {"name": "r²SCAN", "program": "dft", "known_error": "On alloys and other crystals with few anions or none in our tests, it missed measured formation enthalpies by 0.05 eV per atom and volumes by 1.5% on average. Its competing phases and elements may have used any of our builds. Put on one zero, their energies agreed within 0.13 meV per atom in nine of ten, but about one magnetic run in fifty ended in another state."}, "notes": ["A learned potential took the relaxation's first steps, and DFT finished it. No distortion of lower symmetry was looked for, except any that an order of spins or orbitals brings, so the crystal may be unstable against one.", "The hull is built from a list of measured and predicted phases of these elements, in the same method. Most of those were relaxed by a learned potential and then loosely by DFT, which in a few left the potential's cell as it was.", "In our tests the cohesive energies of 22 transition metals missed by 0.4 eV per atom on average, and a compound carries its elements' errors in proportion.", "The states at the Fermi level are averaged over about 0.1 eV.", "The formation energy is relative to double hcp La, ferromagnetic fcc Ni and hcp Ru.", "Our list of phases has no other structure of this formula, so none was compared."], "values": {"formation_energy_eV_per_atom": -0.229, "energy_above_hull_meV_per_atom": 45, "cohesive_energy_eV_per_atom": 4.92, "band_gap_eV": 0.0, "states_at_fermi_level_per_eV_per_atom": 0.89, "unenhanced_sommerfeld_coefficient_mJ_per_K2_per_mol_of_atoms": 2.09, "density_g_per_cm3": 8.29, "volume_Å3_per_atom": 19.87, "magnetic_order": "none", "dimensions_of_bonding": 3, "is_polar": false, "nearest_neighbours_Å": {"Ni–Ni": 2.46, "Ni–Ru": 2.53, "La–Ru": 2.8}, "neighbours": {"La": "3 Ru (1 at 2.80, 1 at 3.32 and 1 at 3.35 Å), 6 Ni at 2.82 to 3.34 Å and 5 La at 3.41 to 3.69 Å", "Ni": "2 Ni at 2.46 and 2.65 Å, 2 Ru at 2.53 and 2.55 Å and 6 La at 2.82 to 3.34 Å", "Ru": "4 Ni (2 at 2.53 and 2 at 2.55 Å) and 6 La (2 at 2.80, 2 at 3.32 and 2 at 3.35 Å)"}, "lowest_mixture_of_other_formulas": [{"formula": "La7Ni16", "space_group": "I-42m", "share_of_atoms": 0.4, "formation_energy_eV_per_atom": -0.278, "structure_is_from": "the Materials Project"}, {"formula": "LaNiRu", "space_group": "Imma", "share_of_atoms": 0.365, "formation_energy_eV_per_atom": -0.239, "structure_is_by_analogy": true}, {"formula": "La2Ru", "space_group": "Pnma", "share_of_atoms": 0.235, "formation_energy_eV_per_atom": -0.319, "structure_is_from": "OQMD"}], "energy_above_that_mixture_meV_per_atom": 45}, "structure": {"cell": {"a": 8.435, "b": 5.736, "c": 8.448, "beta": 103.48}, "sites": [["La", "8f", 0.1589, 0.1165, 0.1566], ["Ni", "8f", 0.1179, 0.3749, 0.4986], ["Ru", "4e", 0, 0.6195, 0.25]], "relaxed_in": "r²SCAN", "before_relaxation": {"source": "a calculated one from the Alexandria database", "space_group": "C2/c", "cell": {"a": 8.576, "b": 5.696, "c": 8.482, "beta": 103.49}, "sites": [["La", "8f", 0.1569, 0.1207, 0.1561], ["Ni", "8f", 0.1204, 0.375, 0.4989], ["Ru", "4e", 0, 0.6266, 0.25]]}}, "notes_on_the_results": {"notes": ["No lower state came from starting with parallel or opposed spins."]}, "run_times": {"relaxation_and_ground_state": ["The learned potential PET-OMat, first guess at the structure, which DFT may not use (10 atoms): 10 s on 4 vCPUs (AMD EPYC).", "r²SCAN single point, 2 runs (10 atoms): 32 s (192 k-points, light settings) and 37 s (48 k-points, spin-polarised) on 4 vCPUs (Intel Xeon).", "r²SCAN single point, 16 runs: from 12 s (10 atoms, 192 k-points, spin-polarised, light settings) to 1.7 min (20 atoms, 96 k-points, spin-polarised, light settings) on 16 vCPUs, summing to 8.9 min.", "r²SCAN relaxation (10 atoms, 196 k-points, 7 steps): 30 s on 16 vCPUs (Intel Xeon).", "r²SCAN single point with band energies (10 atoms, 240 k-points, bands at 356 k-points): 34 s on 16 vCPUs (Intel Xeon).", "Together these used 2.8 vCPU-hours."]}}